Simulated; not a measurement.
{"step": "Ti(CH3)2Cp2* → Ti(cyclo[CCHCHCHCH])(CH3)2(Cp)* + H*", "abbreviations": {"Cp": "cyclopentadienyl, C5H5"}, "face": "TiN(100)", "about": "Part of a network of reactions for the thermal atomic layer deposition of TiN on itself. The slab was cut from the crystal at rev-vdW-DF2's lattice (a = 4.230 Å), and is 6.4 Å thick, with its lowest 50% of atoms held and N and Ti outermost. In rev-vdW-DF2 it had the lowest surface energy of 6 endings with the film's own formula, of 6 low-index faces that aren't polar, each in its smallest cell. In rev-vdW-DF2's tests of this slab with Cl, CO and an adatom, a finer k-mesh than the energies' moved an energy of adsorption by up to 0.03 eV (1.4%), a wider cell (where the site was the same) by 0.010 eV (0.5%), and more held layers by 0.12 eV (6.2%), where the percentages are of those energies' mean size. Its low work function can bring the program's warning of density in the vacuum, but 7.5 Å more vacuum moved the energies of NH₃, NH₂ and Br by under 0.001 eV (0.1% of their binding). Vibrations are taken on a rigid slab, so by the reduced mass the stretch of a bond to one of its N, other than H's, can be a quarter or more too low.", "method": "Plane-wave PAW DFT in our DFT code. rev-vdW-DF2 made the structures and vibrations, from starts that learned potentials proposed, and r²SCAN+rVV10, optB88-vdW and RPBE are single points on those structures. optB88-vdW is close kin to rev-vdW-DF2, so their agreement shows little, and RPBE has no dispersion, so it binds large fragments too weakly. A star marks what is adsorbed. Each fragment is alone in its cell on a clean face, where a film that grows is crowded and rough. Energies are electronic, with no zero-point energy unless they say so. The slab is Ti60N60, with its lowest 60 atoms held, in a cell of 1.34 nm² by 27.5 Å, with a dipole correction. Its k-mesh is 2×2 shifted for structures and 2×2 shifted for energies, which are extrapolated from a Gaussian smearing of 0.2 eV. Each energy had a search for lower electronic states. rev-vdW-DF2's also tested for a magnet, and the other methods have spin only where it found one. Wavenumbers are with the slab held still, so by the reduced mass the stretch of a bond to one of its atoms is too low, by up to about half where that atom is much the lighter. Reactants and products are each at their lowest found, and apart, from runs that aren't among those timed here. For a metal complex that any cycle doses, a whole silane, H2, O2, O3 and N2O, that is only among the forms in which it lands from the gas. Free molecules and solids were relaxed in rev-vdW-DF2 too, in cells and meshes of their own, and each method has one cutoff for them and the slab. Atoms count as bonded within 1.22 times the sum of their covalent radii plus 0.1 Å, and hollows of different stacking aren't told apart.", "search": "The learned potential PET-MAD began 18 scans and 40 guesses with the bonds half made, and refined the lowest, which it also tried at 24 other places. Another learned potential climbed from 32 copies of the lowest tops. DFT tried 3 of the lowest paths, and a lower one may exist. Moves between sites and conformers are taken to be faster than the step. One calculator jumped between all these structures, which is the likely cause of any warning on its trajectory's energy.", "known_errors": ["Against 15 barriers of small molecules on Ru, Rh, Ir and NiAl, derived from measurements (three are those of functionals that match molecular beams, one of them RPBE), the mean absolute error was 0.41 eV (46% of the mean size) in rev-vdW-DF2, 0.50 (55%) in r²SCAN+rVV10, 0.35 (39%) in optB88-vdW and 0.16 (18%) in RPBE. On average rev-vdW-DF2 put the 7 from the gas 0.56 eV (77%) too low, the 5 splittings on the surface 0.29 eV (31%) too low and the 3 recombinations 0.28 eV (22%) too high. In rev-vdW-DF2, 29 differences between them of over 0.2 eV (0.87 on average) were 58% off, and 86% had the right sign. So rev-vdW-DF2 missed our pass mark (0.2 eV and 25%, with differences under 50% off and 85% right in sign). RPBE met it. Trends between faces are barely tested. No measured case had a halogen, a precursor or a large ligand, or was on Mo or a silicide.", "In all 26 whole reactions that were checked against tabulated enthalpies (of metal halides, carbonyls and RuO₄), all four methods put the way from the gaseous precursor to the film too far uphill, by a mean 1.6 to 1.9 eV a molecule (47% to 57% of the mean size). Their spread doesn't show this error, and how it's shared among the steps is unknown.", "A random 162 steps were searched again on PET-MAD alone, about three times as hard and from another seed. In rev-vdW-DF2 its top was over 0.1 eV lower (about 14% of a typical barrier) in 24, and that much higher in 11. Only 10 of the lower ones were converged saddles that lead to the products, and those were at most 0.5 eV lower.", "As a test of the program alone, VASP made r²SCAN+rVV10 single points on the same structures for 1099 steps of smaller fragments without spin. Its barriers differed from our DFT code's by a mean 0.004 eV (0.6% of their mean size), and by at most 0.03."], "outcome": "The top is a saddle that was converged on DFT's forces, with a negative curvature along its mode. DFT relaxations from its two sides gave the structures before and after it. Those could stop at 0.05 eV/Å, so either may be a shelf and no true minimum.", "top_above_the_reactants_eV": {"rev-vdW-DF2": 1.1, "r²SCAN+rVV10": 1.07, "optB88-vdW": 1.16, "RPBE": 1.57, "range": "0.50 eV, 41% of their mean size (0.09 eV without RPBE)"}, "top_above_the_free_molecule_eV": {"rev-vdW-DF2": 0.23, "r²SCAN+rVV10": -0.01, "optB88-vdW": 0.11, "RPBE": 1.86, "range": "1.87 eV, 338% of their mean size (0.24 eV without RPBE)", "signs": "too near zero to tell"}, "reaction_energy_eV": {"rev-vdW-DF2": 0.37, "r²SCAN+rVV10": 0.03, "optB88-vdW": 0.26, "RPBE": 1.71, "range": "1.68 eV, 284% of their mean size (0.34 eV without RPBE)", "signs": "too near zero to tell"}, "rates": {"about": "By transition-state theory, at kT/h over the highest in free energy of the top and the two sides, with no tunnelling, diffusion or count of equivalent paths. Where two fragments meet, a constant is per site, and is to be multiplied by both coverages. The adsorbate's atoms vibrate harmonically on a rigid slab, with imaginary modes and those under 50 cm⁻¹ raised to that, which understates the entropy of what is loosely bound.", "°C": [200, 300, 400], "forward": {"rev-vdW-DF2_zero_point_change_to_the_top_eV": -0.14, "rev-vdW-DF2_prefactor_over_the_top_at_300_°C_per_s": "4.9e+11", "log10_rate_constant_per_s": {"rev-vdW-DF2": [1.4, 3.2, 4.5], "r²SCAN+rVV10": [1.8, 3.5, 4.8], "optB88-vdW": [0.8, 2.7, 4.1], "RPBE": [-5.1, -2.2, -0.1], "range": [6.9, 5.7, 4.9], "range_without_RPBE": [1.0, 0.8, 0.7]}}, "backward": {"rev-vdW-DF2_zero_point_change_to_the_top_eV": 0.05, "rev-vdW-DF2_prefactor_over_the_top_at_300_°C_per_s": "3.8e+13", "log10_rate_constant_per_s": {"rev-vdW-DF2": [5.3, 6.7, 7.7], "r²SCAN+rVV10": [2.0, 4.0, 5.5], "optB88-vdW": [3.4, 5.2, 6.4], "RPBE": [13.0, 13.1, 13.1], "range": [11.0, 9.1, 7.6], "range_without_RPBE": [3.3, 2.7, 2.2]}}, "from_the_gas": {"about": "Of an ideal gas that is trapped at every collision, and then either leaves or takes this step, on 15 sites a nm².", "collisions_per_site_and_s_at_10_Pa": [5600.0, 5100.0, 4700.0], "log10_chance_per_collision": {"rev-vdW-DF2": [-7.2, -6.8, -6.5], "r²SCAN+rVV10": [-4.6, -4.7, -4.8], "optB88-vdW": [-5.9, -5.7, -5.6], "RPBE": [-26.1, -22.5, -19.9], "range": [21.5, 17.8, 15.1], "range_without_RPBE": [2.6, 2.1, 1.7]}}}, "in_rev-vdW-DF2": {"apart": {"Ti(CH3)2Cp2*": "no bond to the slab", "Ti(cyclo[CCHCHCHCH])(CH3)2(Cp)*": "Ti to 1 N and 4 Ti; C to 1 Ti (×3)", "H*": "H to 1 Ti"}, "along_the_path": {"before": {"eV_against_the_top_on_the_structures_mesh": -1.05, "parting_C18–H19_Å": 1.09, "bonded": "no bond to the slab"}, "top": {"eV_against_the_top_on_the_structures_mesh": 0.0, "parting_C18–H19_Å": 1.43, "bonded": "C to 1 Ti; H to 1 N and 1 Ti"}, "after": {"eV_against_the_top_on_the_structures_mesh": -0.2, "parting_C18–H19_Å": 1.95, "bonded": "C to 1 Ti; H to 1 N"}}, "at_the_top": {"bonds_to_the_slab_Å": {"C18–Ti(s)": [2.38], "H19–N(s)": [1.29], "H19–Ti(s)": [1.94]}, "own_bonds_Å": {"Ti1–C2": 2.2, "Ti1–C6": 2.2, "Ti1–C10": 2.41, "Ti1–C12": 2.38, "C10–C12": 1.41, "Ti1–C14": 2.38, "C12–C14": 1.43, "Ti1–C16": 2.41, "C14–C16": 1.41, "Ti1–C18": 2.43, "C10–C18": 1.44, "C16–C18": 1.44, "Ti1–C20": 2.4, "Ti1–C22": 2.39, "C20–C22": 1.42, "Ti1–C24": 2.42, "C22–C24": 1.42, "Ti1–C26": 2.42, "C24–C26": 1.41, "Ti1–C28": 2.39, "C20–C28": 1.42, "C26–C28": 1.42}, "bader_charge_e": -0.34, "bader_charges_e": {"Ti1": 1.69, "C2": -0.39, "C6": -0.39, "C10": -0.14, "C12": -0.15, "C14": -0.15, "C16": -0.14, "C18": -0.45, "C20": -0.12, "C22": -0.14, "C24": -0.11, "C26": -0.11, "C28": -0.14}, "work_function_eV": {"clean": 3.18, "with_it": 3.0}, "d_band_centre_of_the_bonded_atoms_when_clean_eV": 0.79, "largest_move_of_a_slab_atom_Å": 0.12, "wavenumbers_cm-1": "1184i 36 47 50 69 83 121 126 172 193 196 207 232 238 258 259 283 293 313 331 344 396 437 454 547 567 587 597 601 642 765 777 791 798 807 810 819 834 834 839 842 879 893 894 903 994 1002 1010 1016 1033 1039 1042 1053 1060 1060 1119 1135 1180 1254 1285 1342 1370 1375 1379 1386 1399 1405 1413 1417 1434 1440 1445 2877 2880 2975 2979 2997 2998 3094 3095 3118 3130 3132 3135 3148 3152 3162", "structure_Å": "Ti1 0.00 0.00 3.87; C2 1.88 -0.14 2.73; H3 1.69 -0.88 1.93; H4 2.03 0.87 2.33; H5 2.79 -0.44 3.28; C6 -1.01 1.59 2.73; H7 -1.71 2.24 3.27; H8 -1.57 1.07 1.93; H9 -0.19 2.21 2.33; C10 -1.99 -1.12 3.12; H11 -2.86 -0.53 2.80; C12 -1.74 -1.52 4.44; H13 -2.36 -1.31 5.31; C14 -0.52 -2.25 4.44; H15 -0.04 -2.70 5.31; C16 -0.04 -2.28 3.12; H17 0.88 -2.77 2.80; C18 -0.93 -1.56 2.25; H19 -1.40 -2.33 1.14; C20 0.06 0.08 6.27; H21 -0.41 -0.71 6.85; C22 1.40 0.10 5.81; H23 2.13 -0.69 5.96; C24 1.60 1.32 5.11; H25 2.52 1.64 4.64; C26 0.38 2.03 5.12; H27 0.21 3.00 4.65; C28 -0.58 1.26 5.82; H29 -1.62 1.53 5.97; Ti(s) -0.60 -1.01 -0.04; N(s) -1.74 -2.91 0.04"}}, "notes": ["Ti(CH3)2Cp2* is taken as it lands from the gas, with no full bond from its Ti to the slab. A form with one may be much lower, and may be the one in which it lands on another face.", "Whatever has over nine atoms other than H is in a wider cell than the rest. Each energy is taken against its own cell's clean slab.", "In RPBE the reactant lies above the free molecule at this structure, so that method's rates here mean little.", "In RPBE the top lies below the reactants or the products, so the barrier is only the rise to the higher of those."], "run_times": ["a search for a fragment's poses with the learned potential PET-MAD (149 atoms): 973 s on 16 vCPUs (AMD EPYC).", "a search for a step's saddles with the learned potential PET-MAD (149 atoms): 2,009 s on 16 vCPUs (AMD EPYC).", "rev-vdW-DF2 search for a saddle and its ends in our DFT code, with the learned potential PET-MAD choosing the steps (149 atoms): 3,706 s on 16 vCPUs (Intel Xeon).", "rev-vdW-DF2 relaxation of a slab in our DFT code (120 atoms): 53 s on 16 vCPUs (AMD EPYC).", "rev-vdW-DF2 single point on a slab in our DFT code, with a search for lower electronic states, 3 runs (120 to 149 atoms): 42 to 694 s each on 16 vCPUs (AMD EPYC).", "r²SCAN+rVV10 single point on a slab in our DFT code, with a search for lower electronic states, 2 runs (120 to 149 atoms): 377 to 413 s each on 16 vCPUs (Intel Xeon).", "optB88-vdW single point on a slab in our DFT code, with a search for lower electronic states, 2 runs (120 to 149 atoms): 49 to 58 s each on 16 vCPUs (AMD EPYC).", "RPBE single point on a slab in our DFT code, with a search for lower electronic states, 2 runs (120 to 149 atoms): 42 to 49 s each on 16 vCPUs (AMD EPYC).", "searches for saddles and their ends with a learned potential, and not DFT (149 atoms): 25 s on one shared H100.", "rev-vdW-DF2 force constants of an adsorbate by finite differences in our DFT code, 5 runs (149 atoms): 922 to 2,800 s each on 16 vCPUs (AMD EPYC, Intel Xeon)."]}